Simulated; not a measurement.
{"formula": "Sc4GeSe3", "space_group": "I4/mmm", "property": "surface energy and work function", "of": {"face": "(1 0 0)", "termination": "Sc4GeSe3, with Sc4GeSe3 at 2.73 Å beneath it as cut"}, "method": {"name": "r²SCAN on a slab", "program": "dft", "known_error": "In our r²SCAN tests, work functions were 0.2 eV too low on average and up to 0.7 (37 faces of 16 crystals), and five elements' mean surface energies within 21% of measurement; compounds' are untested."}, "notes": ["The surface stress is rough: in our test on one face of a metal, it went from 0.8 to 1.9 N/m with the mesh and the thickness.", "The cut breaks 10.0 Sc–Se (2.73 Å) and 3.3 Sc–Ge (2.73 Å) bonds per nm², for the two new faces together.", "The slab is bare and stoichiometric. A learned potential (PET-OMat) chose its cut and starting positions, from which r²SCAN relaxed it. A reconstruction may have been missed, and no other thickness was tried."], "values": {"surface_energy_J_per_m2": 0.61, "work_function_eV": 3.23, "tensile_surface_stress_averaged_over_directions_N_per_m": 1.6, "outer_atoms_move_out_from_slab_middle_A": {"Sc": {"least": -0.25, "greatest": -0.14}, "Ge": 0.16, "Se": 0.13}}, "structure": {"cell": {"a": 5.463, "c": 11.009}, "sites": [["Sc", "4c", 0, 0.5, 0], ["Sc", "4e", 0, 0, 0.2401], ["Ge", "2a", 0, 0, 0], ["Se", "2b", 0, 0, 0.5], ["Se", "4d", 0, 0.5, 0.25]], "relaxed_in": "r²SCAN", "starting_structure": "a calculated one from the Alexandria database", "slab": {"atoms": 32, "thickness_A": 10.9, "surface_cell": {"a": 5.46, "b": 11.01, "gamma": 90.0}}}, "ground_state": {"method": "r²SCAN", "program": "dft", "energy_above_hull_meV_per_atom": 0, "magnetic_order": "none"}, "run_times": {"this_property": ["The learned potential PET-OMat, first guess at the structure, which DFT may not use (8 atoms): 9 s on 4 vCPUs (AMD EPYC).", "The learned potential PET-OMat, screening and relaxations of candidate slabs, 3 runs (at most 112 atoms): from 30 s (1 face) to 76 s (12 faces) on 16 vCPUs, summing to 2.5 min.", "r²SCAN relaxation in a fixed cell, 4 runs (cell with vacuum): from 25 s (24 atoms, 49 k-points, 5 steps) to 51 s (48 atoms, 21 k-points, 4 steps) on 16 vCPUs (AMD EPYC), summing to 2.3 min.", "r²SCAN single point, 6 runs: from 26 s (24 atoms, 100 k-points, cell with vacuum) to 77 s (48 atoms, 50 k-points, cell with vacuum) on 16 vCPUs (AMD EPYC), summing to 4.3 min.", "r²SCAN single point, 2 runs (8 atoms): 49 s (1,200 k-points) and 56 s (1,400 k-points) on 4 vCPUs (AMD EPYC).", "Together these used 2.5 vCPU-hours.", "These runs were for 4 cuts of its faces together."]}}